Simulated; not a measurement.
{"formula": "SrTi2O5", "space_group": "Cmcm", "property": "lattice thermal conductivity", "of": {"temperature_K": 600}, "method": {"name": "the phonons' Boltzmann equation with three-phonon, four-phonon and isotope scattering, and wave-like tunnelling between branches, on forces from r²SCAN", "program": "The DFT code, phono3py 4.13 and FourPhonon 1.3, with our own scripts for the force constants", "known_error": "In our tests near 300 K, some in PBEsol, crystals that were too anharmonic for this method or had imaginary modes came out at 0.3 to 4 times the measured value."}, "notes": ["The crystal is taken as perfectly ordered, and any mixing of its elements on one kind of site, as in a solid solution, would usually lower the conductivity, and greatly if their masses differ widely.", "An element's sites are numbered in the order in which the structure lists them.", "Wavevectors q are in the reciprocal axes of the conventional cell.", "The remaining notes are on the crystal's structure and ground state.", "The gap in r²SCAN is typically 20 to 30% too narrow, by our tests."], "caution": "Some of these results are doubtful; see the notes after them.", "values": {"conductivity_W_per_m_K": null}, "structure": {"cell": {"a": 3.873, "b": 10.052, "c": 10.027}, "sites": [["Sr", "4c", 0, 0.0734, 0.25], ["Ti", "8f", 0, 0.3614, 0.059], ["O", "4c", 0, 0.3181, 0.25], ["O", "8f", 0, 0.1734, 0.5327], ["O", "8f", 0, 0.4581, 0.6104]], "relaxed_in": "r²SCAN", "starting_structure": "a calculated one from the Alexandria database"}, "ground_state": {"method": "r²SCAN", "program": "dft", "energy_above_hull_meV_per_atom": 65, "magnetic_order": "none"}, "notes_on_the_results": {"notes": ["The conductivity isn't settled, since at 600 K the calculated widths of its phonons are on average 18.8% of their frequencies, counting none as over 100%, and we trust this perturbation theory only up to 8%. The fitted force constants give no imaginary phonon.", "The solution itself came to 1.97 W/(m K), as a mean over directions. That and the figures below may be far off, and count as no values. In our tests, crystals that were too anharmonic mostly came out at 0.4 to 0.9 times their measured conductivities, but CuI at 4 times. The force constants were fitted to the forces in 86 randomly displaced supercells, with Born charges found by perturbation theory with r²SCAN.", "By direction, the solution came to 2.26 W/(m K) along a, 1.58 along b and 2.07 along c.", "The heat capacity is 3.15 MJ/(m³ K). In displacements as large as classical thermal motion's, the cubic forces are 20% of the harmonic ones. The strongest bonds set that figure, which says little of a loosely held atom. Over all the modes, most of which carry little heat, the phonons' widths are on average 18.8% of their frequencies. Four-phonon collisions make 23% of the scattering of those that carry the heat.", "Half of the heat is carried by phonons below 70 cm⁻¹, and nine tenths below 364, in a spectrum that reaches 756. Half is carried by free paths of over 2.6 nm, in modes that hold 0.82% of the heat capacity. Half is carried by phonons that are faster than 3.3 km/s, and half by those that live longer than 0.76 ps. These medians follow whichever modes still carry the heat, so more scattering can raise them.", "By frequency, in steps of 100 cm⁻¹ from zero, the shares of the heat are 62, 13, 11, 5, 3 and 3%, with 2% above 600. By branch, counted from the lowest at each wavevector, the first 6 carry 20, 22, 16, 3, 4 and 1%, and the other 42 together 34%.", "These are the 8 modes with the largest shares of the heat on this mesh of 550 wavevectors, each with its number of equivalent wavevectors, its frequency, speed and lifetime, and their joint share: branch 2 at q = (0, 0, 1/5), ×2, 31 cm⁻¹, 4.5 km/s, 11 ps, 3.5%; branch 1 at q = (0, 0, 1/5), ×2, 26 cm⁻¹, 3.8 km/s, 11 ps, 2.6%; branch 3 at q = (0, 1/5, 0), ×2, 35 cm⁻¹, 4.9 km/s, 6.6 ps, 2.5%; branch 2 at q = (1/11, 0, 1/5), ×4, 39 cm⁻¹, 3.7 km/s, 5.9 ps, 2.5%; branch 3 at q = (0, 0, 1/5), ×2, 49 cm⁻¹, 7.1 km/s, 2.9 ps, 2.3%; branch 3 at q = (0, 1/5, 1/5), ×4, 63 cm⁻¹, 6.5 km/s, 1.9 ps, 2.3%; branch 1 at q = (1/11, 0, 0), ×2, 29 cm⁻¹, 3.7 km/s, 8.2 ps, 2.3%; branch 2 at q = (0, 1/5, 0), ×2, 25 cm⁻¹, 3.5 km/s, 11 ps, 2.2%. The modes nearest Γ also stand for the longer waves that the mesh misses, so their shares, and those of the lowest frequencies, depend on the mesh. The four-phonon rates are sampled at random, so the lifetime and share of a mode that is scattered mostly that way can be far off.", "It would be 14% higher without four-phonon scattering, the same with one isotope of each element, and 1% lower by relaxation times, which treat every collision as resisting the flow. Tunnelling between modes gives 58% of it, or 1.1 W/(m K), which is left out of the shares of the heat above. Our own correction for the longest sound waves, which phono3py's mesh samples poorly, gives 6% of the conductivity. In grains of 100 nm, whose walls scatter every phonon, it is 1.89 W/(m K), or 96% as much. That includes 1.1 W/(m K) of tunnelling, which was calculated again with the walls' scattering added to the modes' widths. Of the heat in those grains, tunnelling aside, half is carried below 78 cm⁻¹ and nine tenths below 384, and the lowest three branches carry 54%. With tunnelling, the conductivity within such a grain is 2.20 W/(m K) along a, 1.51 along b and 1.96 along c. Tunnelling isn't calculated again for the mean values without four-phonon scattering and with one isotope of each element, but is held at 1.1 W/(m K).", "By the fitted force constants, the lowest optical mode at Γ is 84 cm⁻¹, moving the atoms mostly along a, with 63% of its kinetic energy on Sr, 20% on O (18% on O3) and 16% on Ti; and the lowest mode of the waves that double the cell, at q = (1/2, 1/2, 1/2), is 34 cm⁻¹, with 67% of its kinetic energy on Sr and 30% on O (14% on O2 and 11% on O3). Under 40 cm⁻¹ the fit can be off by tens of cm⁻¹, and can hide a weak instability. A mode can be low because its atoms are heavy, so these shares needn't show which atom is held most loosely.", "At 600 K its phonons are strongly damped. Heat then also shifts their frequencies, which is left out, and can change the value by a third or more.", "A separate calculation of its harmonic spectrum, by frozen waves, found no imaginary mode at its own wavevectors.", "The remaining notes are on the crystal's structure and ground state.", "Another structure of this formula, one built by analogy with a form of BaTi₂O₅, in space group C2, lies 53 meV per atom below the crystal."]}, "run_times": {"this_property": ["Drawing of randomly displaced supercells: 2 s on 4 vCPUs (AMD EPYC).", "r²SCAN single point, 84 runs: from 6 s (48 atoms, 12 k-points) to 19 s (80 atoms, 8 k-points) on 16 vCPUs, summing to 16 min.", "r²SCAN single point, 6 runs (48 atoms): from 19 s (2×2×2 k-mesh) to 21 s (8 k-points) on 4 vCPUs (AMD EPYC), summing to 2.0 min.", "r²SCAN DFPT permittivity and Born charges with their ground state (16 atoms, 80 k-points, further k-points of its own for the field's response): 16 s on 16 vCPUs (AMD EPYC).", "phono3py and FourPhonon, phonon Boltzmann transport with three-phonon scattering and randomly sampled four-phonon processes, after a fit of force constants to given forces (16 atoms, 550 three-phonon q-points): 5.6 min on 16 vCPUs (AMD EPYC).", "Together these used 6.1 vCPU-hours."]}}